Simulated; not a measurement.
{"formula": "GdGaO3", "space_group": "Pnma", "property": "effective masses", "method": {"name": "r²SCAN without spin–orbit coupling or phonons, as the bare bands' conductivity masses, averaged over each edge's carriers at 300 K", "program": "The DFT code and BoltzTraP2 26.3.1"}, "notes": ["A carrier's mass is the harmonic mean over directions.", "The distance to the next band is the least at one k-point, among the states within 0.1 eV of the edge.", "Spin–orbit coupling on its heavy atoms can change the masses markedly.", "The moments are held in their order, which a real crystal may have lost at 300 K. Another order, even of nearly the same energy, can halve or double a heavy mass.", "Coordinates of k are in the reciprocal axes of the conventional cell.", "The remaining notes are on the crystal's structure and ground state.", "The gap in r²SCAN is typically 20 to 30% too narrow, by our tests.", "r²SCAN can choose the wrong magnetic order, or give one to a crystal that really has none."], "caution": "Some of these results are doubtful; see the notes after them.", "structure": {"cell": {"a": 5.539, "b": 7.613, "c": 5.322}, "sites": [["Gd", "4c", 0.0604, 0.25, 0.4845], ["Ga", "4a", 0, 0, 0], ["O", "4c", 0.4715, 0.25, 0.5965], ["O", "8d", 0.2009, 0.5502, 0.7005]], "relaxed_in": "r²SCAN", "starting_structure": "a calculated one from the Materials Project"}, "values": {"electron_mass_mₑ": 0.54, "electron_masses_by_direction_mₑ": {"along a": 0.46, "along b": 0.57, "along c": 0.6}, "electron_density_of_states_mass_mₑ": 0.52, "effective_density_of_conduction_states_at_300_K_per_cm3": 9.4e+18, "conduction_bottom_at": "Γ", "distance_to_the_next_conduction_band_of_its_spin_eV": 0.28, "hole_mass_mₑ": 4.9, "hole_masses_by_direction_mₑ": {"along a": 4.2, "along c": 5.0, "along b": 5.8}, "hole_density_of_states_mass_mₑ": 8.6, "effective_density_of_valence_states_at_300_K_per_cm3": 6.3e+20, "valence_top_at": "zone-boundary point k = (0.5, 0, 0.5)", "distance_to_the_next_valence_band_of_its_spin_eV": 0.0}, "ground_state": {"method": "r²SCAN", "program": "dft", "energy_above_hull_meV_per_atom": 24, "magnetic_order": "antiferromagnetic"}, "notes_on_the_results": {"notes": ["Two bands of one spin meet at the valence top.", "The remaining notes are on the crystal's structure and ground state.", "Learned potentials relaxed some other structures of this formula and put them higher, and DFT didn't calculate them, so one may still be lower."], "on_the_method": {"known_error": "We have no test on magnets or on bands as narrow as its holes', whose masses depend strongly on the functional, and whose real carriers often hop as small polarons."}}, "run_times": {"this_property": ["r²SCAN single point with band energies, 7 runs (20 atoms, 200 k-points, spin-polarised): from 77 s (bands at 25 k-points) to 4.3 min (bands at 320 k-points) on 16 vCPUs, summing to 18 min.", "BoltzTraP2, band interpolation and Boltzmann transport (20 atoms, 38 bands, 573 irreducible k-points): 32 s on 4 vCPUs (Intel Xeon).", "Together these used 4.9 vCPU-hours."]}}